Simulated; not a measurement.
{"formula": "Ca(N3)2", "space_group": "Fddd", "property": "shifts of the vibrations at Γ with pressure", "method": {"name": "harmonic modes at Γ, from force constants by perturbation theory in r²SCAN, in cells with 2% less and more volume, with the shape and atoms relaxed", "program": "The DFT code, with our own scripts for the modes and their slopes", "known_error": "In our tests on 14 insulators without moments, half of 62 measured slopes, all under 10 cm⁻¹ per GPa, were met within 0.4, and nine in ten within 1.1."}, "notes": ["A Grüneisen parameter is −d ln ν/d ln V, and a slope is that times the frequency over the bulk modulus, both at zero pressure and 0 K.", "In our tests, two codes' Grüneisen parameters differed by up to 0.15 for lines above 170 cm⁻¹, and mostly by up to 0.4 for those from 90 to 150, and none under 90 was compared. For a line near 90 cm⁻¹ that pressure softens fast, they were −5.9 and −4.4.", "Polar modes are taken at their transverse frequencies.", "The remaining notes are on the crystal's structure and ground state.", "r²SCAN makes azides too stable beside N₂. So an azide can seem stable though the real one would release energy by giving off N₂.", "The gap in r²SCAN is typically 20 to 30% too narrow, by our tests."], "caution": "The crystal's structure or ground state is in some doubt; see the notes after the results.", "structure": {"origin_choice": 2, "cell": {"a": 5.909, "b": 11.049, "c": 11.28}, "sites": [["Ca", "8a", 0.125, 0.125, 0.125], ["N", "16g", 0.125, 0.125, 0.4994], ["N", "32h", 0.0261, 0.3065, 0.9986]], "relaxed_in": "r²SCAN", "starting_structure": "a calculated one from the Materials Project"}, "values": {"highest_mode_slope_cm-1_per_GPa": 7.9, "highest_mode_gruneisen_parameter": 0.17, "least_gruneisen_parameter_of_modes_from_50_cm-1": -4.8, "modes": [{"frequency_cm-1": 63, "symmetry": "B3u", "allowed_in": "infrared", "gruneisen_parameter": -4.8, "slope_cm-1_per_GPa": -6.3, "kinetic_energy_and_motion": "N 99%; shifts N₃ groups"}, {"frequency_cm-1": 68, "symmetry": "B1g", "allowed_in": "Raman", "gruneisen_parameter": -2.4, "slope_cm-1_per_GPa": -3.4, "kinetic_energy_and_motion": "N 100%; shifts N₃ groups"}, {"frequency_cm-1": 134, "symmetry": "B2u", "allowed_in": "infrared", "gruneisen_parameter": 2.2, "slope_cm-1_per_GPa": 6.0, "kinetic_energy_and_motion": "N 99%; shifts N₃ groups"}, {"frequency_cm-1": 163, "symmetry": "B3g", "allowed_in": "Raman", "gruneisen_parameter": 0.8, "slope_cm-1_per_GPa": 2.8, "kinetic_energy_and_motion": "Ca 68%, N 32%"}, {"frequency_cm-1": 163, "symmetry": "B2g", "allowed_in": "Raman", "gruneisen_parameter": 0.9, "slope_cm-1_per_GPa": 3.0, "kinetic_energy_and_motion": "Ca 62%, N 38%"}, {"frequency_cm-1": 166, "symmetry": "Ag", "allowed_in": "Raman", "gruneisen_parameter": 1.4, "slope_cm-1_per_GPa": 4.7, "kinetic_energy_and_motion": "N 100%; turns N₃ groups"}, {"frequency_cm-1": 170, "symmetry": "B1g", "allowed_in": "Raman", "gruneisen_parameter": 2.88, "slope_cm-1_per_GPa": 10.1, "kinetic_energy_and_motion": "N 97%; turns N₃ groups"}, {"frequency_cm-1": 178, "symmetry": "B2g", "allowed_in": "Raman", "gruneisen_parameter": 1.35, "slope_cm-1_per_GPa": 5.0, "kinetic_energy_and_motion": "N 84%, Ca 16%"}, {"frequency_cm-1": 184, "symmetry": "B1u", "allowed_in": "infrared", "gruneisen_parameter": 1.68, "slope_cm-1_per_GPa": 6.4, "kinetic_energy_and_motion": "Ca 64%, N 36%"}, {"frequency_cm-1": 193, "symmetry": "B3g", "allowed_in": "Raman", "gruneisen_parameter": 0.14, "slope_cm-1_per_GPa": 0.6, "kinetic_energy_and_motion": "N 79%, Ca 21%; turns N₃ groups"}, {"frequency_cm-1": 199, "symmetry": "B3u", "allowed_in": "infrared", "gruneisen_parameter": 2.29, "slope_cm-1_per_GPa": 9.4, "kinetic_energy_and_motion": "N 58%, Ca 42%"}, {"frequency_cm-1": 200, "symmetry": "B2u", "allowed_in": "infrared", "gruneisen_parameter": 1.32, "slope_cm-1_per_GPa": 5.5, "kinetic_energy_and_motion": "N 57%, Ca 43%"}, {"frequency_cm-1": 215, "symmetry": "Ag", "allowed_in": "Raman", "gruneisen_parameter": 2.74, "slope_cm-1_per_GPa": 12.2, "kinetic_energy_and_motion": "N 100%; shifts N₃ groups"}, {"frequency_cm-1": 216, "symmetry": "B1g", "allowed_in": "Raman", "gruneisen_parameter": 1.34, "slope_cm-1_per_GPa": 6.0, "kinetic_energy_and_motion": "Ca 97%"}, {"frequency_cm-1": 216, "symmetry": "B3g", "allowed_in": "Raman", "gruneisen_parameter": 1.7, "slope_cm-1_per_GPa": 7.6, "kinetic_energy_and_motion": "N 95%; shifts N₃ groups"}, {"frequency_cm-1": 221, "symmetry": "B3u", "allowed_in": "infrared", "gruneisen_parameter": 2.37, "slope_cm-1_per_GPa": 10.8, "kinetic_energy_and_motion": "N 75%, Ca 25%"}, {"frequency_cm-1": 232, "symmetry": "Au", "allowed_in": "neither Raman nor infrared", "gruneisen_parameter": 1.68, "slope_cm-1_per_GPa": 8.1, "kinetic_energy_and_motion": "N 100%; shifts N₃ groups"}, {"frequency_cm-1": 232, "symmetry": "B2g", "allowed_in": "Raman", "gruneisen_parameter": 1.14, "slope_cm-1_per_GPa": 5.5, "kinetic_energy_and_motion": "N 98%; shifts N₃ groups"}, {"frequency_cm-1": 254, "symmetry": "B2u", "allowed_in": "infrared", "gruneisen_parameter": 3.02, "slope_cm-1_per_GPa": 15.8, "kinetic_energy_and_motion": "N 76%, Ca 24%; turns N₃ groups"}, {"frequency_cm-1": 260, "symmetry": "B2g", "allowed_in": "Raman", "gruneisen_parameter": 2.81, "slope_cm-1_per_GPa": 15.1, "kinetic_energy_and_motion": "N 81%, Ca 19%"}, {"frequency_cm-1": 263, "symmetry": "B3g", "allowed_in": "Raman", "gruneisen_parameter": 2.22, "slope_cm-1_per_GPa": 12.1, "kinetic_energy_and_motion": "N 94%; shifts N₃ groups"}, {"frequency_cm-1": 266, "symmetry": "B1u", "allowed_in": "infrared", "gruneisen_parameter": 0.95, "slope_cm-1_per_GPa": 5.2, "kinetic_energy_and_motion": "N 97%; turns N₃ groups"}, {"frequency_cm-1": 309, "symmetry": "Au", "allowed_in": "neither Raman nor infrared", "gruneisen_parameter": 1.03, "slope_cm-1_per_GPa": 6.6, "kinetic_energy_and_motion": "N 100%; turns N₃ groups"}, {"frequency_cm-1": 652, "symmetry": "B3u", "allowed_in": "infrared", "gruneisen_parameter": -0.05, "slope_cm-1_per_GPa": -0.7, "kinetic_energy_and_motion": "N 100%; bends N₃ groups"}, {"frequency_cm-1": 653, "symmetry": "B1g", "allowed_in": "Raman", "gruneisen_parameter": -0.05, "slope_cm-1_per_GPa": -0.7, "kinetic_energy_and_motion": "N 100%; bends N₃ groups"}, {"frequency_cm-1": 653, "symmetry": "B2u", "allowed_in": "infrared", "gruneisen_parameter": -0.04, "slope_cm-1_per_GPa": -0.5, "kinetic_energy_and_motion": "N 100%; bends N₃ groups"}, {"frequency_cm-1": 657, "symmetry": "B1u", "allowed_in": "infrared", "gruneisen_parameter": -0.04, "slope_cm-1_per_GPa": -0.5, "kinetic_energy_and_motion": "N 100%; bends N₃ groups"}, {"frequency_cm-1": 669, "symmetry": "Ag", "allowed_in": "Raman", "gruneisen_parameter": 0.04, "slope_cm-1_per_GPa": 0.5, "kinetic_energy_and_motion": "N 100%; bends N₃ groups"}, {"frequency_cm-1": 673, "symmetry": "Au", "allowed_in": "neither Raman nor infrared", "gruneisen_parameter": 0.04, "slope_cm-1_per_GPa": 0.6, "kinetic_energy_and_motion": "N 100%; bends N₃ groups"}, {"frequency_cm-1": 673, "symmetry": "B3g", "allowed_in": "Raman", "gruneisen_parameter": -0.01, "slope_cm-1_per_GPa": -0.1, "kinetic_energy_and_motion": "N 100%; bends N₃ groups"}, {"frequency_cm-1": 674, "symmetry": "B2g", "allowed_in": "Raman", "gruneisen_parameter": 0.0, "slope_cm-1_per_GPa": -0.1, "kinetic_energy_and_motion": "N 100%; bends N₃ groups"}, {"frequency_cm-1": 1404, "symmetry": "B1u", "allowed_in": "infrared", "gruneisen_parameter": 0.17, "slope_cm-1_per_GPa": 4.9, "kinetic_energy_and_motion": "N 100%; stretches N–N symmetrically"}, {"frequency_cm-1": 1404, "symmetry": "Au", "allowed_in": "neither Raman nor infrared", "gruneisen_parameter": 0.17, "slope_cm-1_per_GPa": 4.9, "kinetic_energy_and_motion": "N 100%; stretches N–N symmetrically"}, {"frequency_cm-1": 1412, "symmetry": "B1g", "allowed_in": "Raman", "gruneisen_parameter": 0.18, "slope_cm-1_per_GPa": 5.3, "kinetic_energy_and_motion": "N 100%; stretches N–N symmetrically"}, {"frequency_cm-1": 1412, "symmetry": "Ag", "allowed_in": "Raman", "gruneisen_parameter": 0.18, "slope_cm-1_per_GPa": 5.3, "kinetic_energy_and_motion": "N 100%; stretches N–N symmetrically"}, {"frequency_cm-1": 2110, "symmetry": "B3g", "allowed_in": "Raman", "gruneisen_parameter": 0.15, "slope_cm-1_per_GPa": 6.7, "kinetic_energy_and_motion": "N 100%; stretches N–N antisymmetrically"}, {"frequency_cm-1": 2166, "symmetry": "B2g", "allowed_in": "Raman", "gruneisen_parameter": 0.21, "slope_cm-1_per_GPa": 9.2, "kinetic_energy_and_motion": "N 100%; stretches N–N antisymmetrically"}, {"frequency_cm-1": 2181, "symmetry": "B3u", "allowed_in": "infrared", "gruneisen_parameter": 0.15, "slope_cm-1_per_GPa": 6.9, "kinetic_energy_and_motion": "N 100%; stretches N–N antisymmetrically"}, {"frequency_cm-1": 2190, "symmetry": "B2u", "allowed_in": "infrared", "gruneisen_parameter": 0.17, "slope_cm-1_per_GPa": 7.9, "kinetic_energy_and_motion": "N 100%; stretches N–N antisymmetrically"}], "bulk_modulus_GPa": 48, "percent_change_of_axes_for_1_percent_of_volume": {"a": 0.2, "b": 0.19, "c": 0.6}}, "measured": ["Measured: bulk modulus 31 GPa."], "ground_state": {"method": "r²SCAN", "program": "dft", "energy_above_hull_meV_per_atom": 86, "magnetic_order": "none"}, "notes_on_the_results": {"notes": ["A separate calculation of its harmonic spectrum, by frozen waves, found no imaginary mode at its own wavevectors.", "The remaining notes are on the crystal's structure and ground state.", "Learned potentials relaxed some other structures of this formula and put them higher, and DFT didn't calculate them, so one may still be lower."]}, "run_times": {"this_property": ["r²SCAN relaxation in a fixed cell, 6 runs (14 atoms, 240 k-points): from 6 s (1 step) to 13 s (5 steps) on 16 vCPUs (AMD EPYC), summing to 48 s.", "r²SCAN DFPT Γ-point phonons with their ground state, 3 runs (14 atoms, 45 k-points): 13 to 15 s each on 16 vCPUs (AMD EPYC), summing to 42 s.", "Together these used 24 vCPU-minutes."]}}